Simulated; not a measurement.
{"formula": "BiCuPtS3", "space_group": "P2_12_12_1", "property": "point defect", "of": {"defect": "Pt on Bi's site"}, "method": {"name": "DD-RSH-CAM supercell at one k-point, with the atoms held where r²SCAN left them after a search in PBEsol, and corrected for its size", "program": "VASP 6.6.1, with our DFT code for the band gap and the permittivities, and pydefect 0.10.1 for the correction"}, "notes": ["Charges from +1 to −3 were calculated, in a supercell of 96 atoms whose images lie 12.6 Å apart. There, at one mean-value k-point, away from Γ, VASP relaxed 15 defect structures with PBEsol, and then, with r²SCAN, the best at each charge that the defect held. A relaxation stops, often at its first step in the second functional, once it is predicted to gain under 4 meV more in the first or 8 meV in the second, and that gain is counted. One that runs out of steps may have up to 50 meV left. The size correction (after Kumagai and Oba) uses a static permittivity of 26 to 30 by axis.", "Where Pt has a partly filled d or f shell, its levels are less sure, since its structures and spins come from semilocal functionals, and a hybrid too can misplace such a shell. This method has missed carriers that trap themselves on low-spin Co in its oxides, so it may miss one on Pt here, and a level near a band edge may in truth be deeper.", "Each charge's spin was chosen at a k-point that splits degenerate levels, and in PBEsol unless another came close there, so a higher one may be the true one. Only the nearest neighbours are listed, so longer bonds may be left out.", "The remaining notes are on the crystal's structure and ground state.", "The ground state's band edges weren't searched for again with spin–orbit coupling, so its gap with that may be too wide. The ground state's two gaps alone don't show whether spin–orbit coupling has inverted the bands.", "r²SCAN puts Cu's and Ag's filled d levels too high, so such a compound's gap is typically 0.6 to 1.1 eV too narrow, and can close.", "With spin–orbit coupling a gap in r²SCAN is usually too narrow, unless the bands are inverted, so it needn't be nearer the real one than the gap without."], "caution": "Some of these results are doubtful; see the notes after them.", "structure": {"cell": {"a": 4.951, "b": 7.755, "c": 12.642}, "sites": [["Bi", "4a", 0.0901, 0.1191, 0.1307], ["Cu", "4a", 0.0226, 0.119, 0.4389], ["Pt", "4a", 0.0049, 0.6324, 0.7496], ["S", "4a", 0.2342, 0.6357, 0.9127], ["S", "4a", 0.2392, 0.1266, 0.9109], ["S", "4a", 0.2379, 0.3809, 0.704]], "relaxed_in": "r²SCAN", "starting_structure": "a calculated one from the Materials Project"}, "values": {"host_band_gap_eV": 1.34, "stable_charges": [0, -1], "transition_levels": [{"charges": "0/-1", "above_valence_band_eV": null, "below_conduction_band_eV": null}]}, "ground_state": {"method": "r²SCAN", "program": "our DFT code", "energy_above_hull_meV_per_atom": 0, "magnetic_order": "none"}, "notes_on_the_results": {"notes": ["VASP then ran DD-RSH-CAM on two of the defect's structures and on the perfect cell, with the atoms held. Those are the states that were stable in r²SCAN or might become so, with any other spin that lay lowest in PBEsol but that neither of the two could hold, and the hybrid hasn't tested any other charge. The valence-band top is the perfect cell's highest level, moved by r²SCAN's step from its k-point to the true top, and the gap of 1.3 eV is DD-RSH-CAM's by our DFT code. These values leave out spin–orbit coupling, which narrows the ground state's gap by 0.21 eV. DD-RSH-CAM's share of exact exchange falls from 100% at short range to 6% at long range, which is the inverse of the crystal's electronic permittivity, and is half way between at 0.4 Å. Where a band edge is made of d levels whose shell isn't full, DD-RSH-CAM's gap can be far too wide: by 1 to 3 eV in the monoxides from MnO to NiO (Liu et al., 2020, J. Phys.: Condens. Matter 32, 015502). In our tests it is 0.7 eV too wide in TiO₂, whose shell is empty, and in LiCoO₂, whose cobalt has no moment, it is 6.5 eV where HSE06 gives 4.2. In our tests DD-RSH-CAM gives Cu₂O its measured gap, but makes those of CuCl, CuBr and CuI 0.5 to 0.8 eV too wide.", "A carrier that is widely spread in r²SCAN isn't shown to be localised in the hybrid. In so small a cell its exchange with itself and the size correction then make its level too deep, so that isn't settled. In our tests such acceptors came out 0.15 to 0.35 eV deeper than measured.", "As the Fermi level rises through the gap, the defect's charge goes from 0 to −1. (0/−1) isn't settled, and came out 0.51 eV above the valence-band top and 0.83 eV below the conduction-band bottom. No positive state was found to be stable in the gap.", "Counting from the valence-band top, the study from r²SCAN's energies, in HSE06's gap of 1.3 eV, has (0/−1) at 0.22 eV. That puts (0/−1) 1.05 eV below HSE06's conduction-band bottom. Not all of that study's levels are settled.", "At a charge of −1, it has 4 S at 2.31 to 2.43 Å, where Bi had 4 S at 2.68 to 2.88 Å and 2 Pt at 3.16 to 3.21 Å (of which 2 Pt are now 4.12 to 4.18 Å away), and lies 1.1 Å off the site. At a charge of 0, with one unpaired electron and 50% of the atoms' spin on one Pt and two S, it has 4 S at 2.31 to 2.42 Å, where Bi had 4 S at 2.68 to 2.88 Å and 2 Pt at 3.16 to 3.21 Å (of which 2 Pt are now 4.03 to 4.10 Å away), and lies 1.0 Å off the site."], "on_the_method": {"known_error": "This sort of defect wasn't checked systematically, but donors' levels deeper than 0.1 eV were 0.4 eV from measured ones on average, and anion vacancies' 0.2 eV."}}, "run_times": {"this_property": ["Our DFT code, r²SCAN DFPT permittivity and Born charges with their ground state (24 atoms, 96 k-points, 288-point k-mesh for the density and further k-points of its own for the field's response): 5.6 min on 16 vCPUs (AMD EPYC).", "Our DFT code, RPA@r²SCAN dielectric matrix at one q-point with its ground state (24 atoms, 2 k-points, 2,025 empty bands, 150 eV screening cutoff): 95 s on 16 vCPUs (AMD EPYC).", "Our DFT code, DD-RSH-CAM single point (24 atoms, 54 k-points): 5.8 min on 32 vCPUs (AMD EPYC).", "Our DFT code, DD-RSH-CAM's screened stand-in single point with band energies (24 atoms, 54 k-points, bands at 7 k-points): 8.5 min on 32 vCPUs (AMD EPYC).", "Our DFT code, r²SCAN single point (24 atoms, 24 k-points): 28 s on 4 vCPUs (AMD EPYC).", "Our DFT code, HSE06 single point with band energies (24 atoms, 54 k-points, bands at 7 k-points): 7.6 min on 32 vCPUs (AMD EPYC).", "Our DFT code, r²SCAN single point with band energies (24 atoms, 48 k-points, bands at 4 k-points): 53 s on 4 vCPUs (AMD EPYC).", "Our DFT code, r²SCAN DFPT Γ-point phonons, permittivity and Born charges with their ground state (24 atoms, 96 k-points, 288-point k-mesh for the density and further k-points of its own for the field's response): 14 min on 16 vCPUs (AMD EPYC).", "pydefect, finite-size charge corrections, 16 runs: 2 to 3 s each on 4 vCPUs, summing to 37 s.", "Its runs, timed or not, include those on the perfect crystal, and the semilocal search for the defect's structures."]}}